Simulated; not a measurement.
{"formula": "Bi2O2(SeO4)", "space_group": "Ccce", "property": "point defect", "of": {"defect": "interstitial Bi"}, "method": {"name": "r²SCAN supercell at one k-point, searched from several starting structures in PBEsol, relaxed in VASP, given its energies by single points in our DFT code, corrected for its size, and set against HSE06's band edges", "program": "VASP 6.6.1 for the supercells' structures, with our DFT code for their energies, our DFT code for the band edges and the permittivity, and pydefect 0.10.1 for the correction", "known_error": "This sort of defect wasn't checked systematically, but donors' levels deeper than 0.1 eV were 0.4 eV from measured ones on average, and anion vacancies' 0.6 eV; formation energies were 0.5 eV off for Schottky and Frenkel pairs, nearly all in halides, and a like calculation of neutral oxygen vacancies was 0.8 eV off. All those tests but the oxygen vacancies' had VASP's energies for the supercells, and not our DFT code's. The cells weren't relaxed again in our DFT code, which would usually change the energies only slightly. A capture's relaxation and emission peak are more sensitive to that."}, "notes": ["Charges from +3 to +1 were calculated, in a supercell of 72 atoms whose images lie 10.0 Å apart. There, at one mean-value k-point, away from Γ, VASP relaxed twelve defect structures with PBEsol, and then, with r²SCAN, the best at each charge that the defect held. A relaxation stops, often at its first step in the second functional, once it is predicted to gain under 4 meV more in the first or 8 meV in the second, and that gain is counted. One that runs out of steps may have up to 50 meV left. The size correction (after Kumagai and Oba) uses a static permittivity of 23 to 63 by axis.", "By these energies the crystal can't form from O₂ at 1000 K and 1 bar (−1.10 eV for O), so, of the growths that its competing phases allow, the one that needs the least of that gas is taken, whether or not it is the best. These energies put the crystal 9 meV per atom above its competing phases of other formulas, which is within the functional's error, so it is taken as level with them, which narrows the chemical potentials' range or fixes them. From its element at 0 K, whatever else that would form, it costs 3.07 eV less.", "The remaining notes are on the crystal's structure and ground state.", "With spin–orbit coupling a gap in r²SCAN is usually too narrow, so it needn't be nearer the real one than the gap without."], "caution": "Some of these results are doubtful; see the notes after them.", "structure": {"origin_choice": 2, "cell": {"a": 5.727, "b": 15.221, "c": 5.746}, "sites": [["Bi", "8f", 0, 0.5788, 0.25], ["Se", "4a", 0, 0.25, 0.25], ["O", "8h", 0.25, 0, 0.0116], ["O", "16i", 0.1569, 0.1803, 0.4063]], "relaxed_in": "r²SCAN", "starting_structure": "a guess, made by putting other elements into another crystal's structure, and relaxing or resizing it with learned potentials"}, "values": {"host_band_gap_eV": 3.53, "stable_charges": null, "transition_levels": [{"charges": "+3/+1", "above_valence_band_eV": 2.51, "below_conduction_band_eV": 1.02}], "formation_energy_with_fermi_level_at_valence_band_top_eV": {"+3": -0.9, "+2": 1.77, "+1": 4.12}, "formation_energy_with_fermi_level_in_mid_gap_eV": 4.39, "growth_for_these_energies": {"chemical_potentials_from_elements_at_0_K_eV": {"Bi": -3.07}, "in_equilibrium_with": ["the phases into which the crystal would decompose, in its place", "solid Bi₁₄O₁₆(SeO₄)₅ (structure by analogy)", "solid Bi₂O(SeO₄)₂ (structure by analogy)", "solid Bi₂O₂(SeO₃) from the Materials Project"]}, "capture_of_a_carrier": {"charge_before": 1, "captures": "hole", "zero_phonon_line_eV": 2.35, "relaxation_energy_eV": 0.71, "mean_phonon_energy_meV": 39, "huang_rhys_factor": null, "classical_barrier_to_nonradiative_capture_eV": null, "emission_peak_if_radiative_eV": 1.64, "emission_width_at_300_K_eV": 0.49}}, "ground_state": {"method": "r²SCAN", "program": "our DFT code", "energy_above_hull_meV_per_atom": 9, "magnetic_order": "none"}, "notes_on_the_results": {"notes": ["Aligned by the mean electrostatic potential, HSE06's valence-band top lies 0.53 eV below r²SCAN's, and its conduction-band bottom 0.29 eV above r²SCAN's, whose gap is 2.70 eV with the supercell's settings. These values leave out spin–orbit coupling, which narrows the ground state's gap by 0.48 eV. Unless it is said below, a deep level stays put while those edges move, so its depth changes by that edge's shift.", "The formation energies and levels are from single points in our DFT code with r²SCAN, at the same k-point, on the structures that VASP relaxed: the perfect cell's and the defect's at charges of +3, +2 and +1. The elements' energies are our DFT code's too, as the chemical potentials are. The structures, the spins, the orbitals that decide which states count, the band masses and the relaxation that follows a capture are VASP's. So are r²SCAN's own gap and band edges above, and the energy by which the perfect crystal traps a carrier, which therefore compares only roughly with the energies here.", "The level (+3/+1) takes more than one electron at once (negative U), and there the charge +2 lies 0.16 eV higher. It isn't known whether the defect can turn negative.", "At a charge of +3, it has 8 O at 2.46 Å. At a charge of +1, it has 8 O at 2.37 to 2.77 Å, and one Bi atom has moved 0.9 Å away from it.", "At a charge of +1 the defect can capture a hole from the valence-band top, which frees 2.35 eV. The atoms then move, by 8.7 amu^½ Å in mass-weighted distance, and give 0.71 eV to phonons, so the emission peaks at 1.64 eV. Of that relaxation, 0.23 eV is the correction for the cell's size, mostly for the ions' polarisation beyond it. The motion and its forces are only those within the cell. By the forces that set off that motion, the phonons' mean energy is 39 meV. That makes the band 0.39 eV wide at half its height in the cold, and 0.49 eV at 300 K. The classical barrier to capture and the Huang–Rhys factor are too sensitive to the small forces that were left on the initial structure to be given. Any error in HSE06's gap passes into these energies. This capture is at the level (+2/+1), 2.35 eV above the valence-band top and 1.18 eV below the conduction-band bottom. That isn't among the levels above, since the state at a charge of +2 misses being stable by 0.16 eV where it comes nearest. In that state, with one unpaired electron and 49% of the atoms' spin on two Bi, it has 8 O at 2.45 to 2.54 Å and 1 Bi at 2.99 Å. Stiff modes rule the phonons' mean energy, and far softer ones the atoms' motion, so a Huang–Rhys factor made from that energy couldn't be trusted. The hole is taken from its band's edge, though by this method it first traps itself in this crystal, by 0.65 eV, which would lower the zero-phonon line by as much. In our tests in GaN, this method's emission peaks were 0.15 to 0.9 eV too low.", "The search stops at a charge of +3, though the defect has more electrons to lose. So a level may be missing, and the formation energy too high where the Fermi level is low.", "These further numbers aren't settled. With a calculated band mass of 0.48 free-electron masses, a hydrogen-like model would bind the electron at a charge of 0 by under 0.01 eV.", "A separate search, for the crystal's doping limits, found this defect lower, with a formation energy at the valence-band top of −1.67 eV at a charge of +5 (for a charged state, that is VASP's energy plus the two codes' difference in this study). So which charges are stable isn't settled, nor is any level or energy that this undercuts. No charge more negative than +1 was calculated. The defect may rearrange again to take more carriers, so which of those are stable isn't known.", "These numbers aren't settled, and are only for information. The charges that came out stable are +3, +1 and 0. With the Fermi level at the valence-band top, the formation energy came out at 7.65 eV or less at a charge of 0. A bound isn't a run's energy, but that of the next charge with a weakly bound carrier added.", "With the Fermi level less than 0.30 eV above the valence-band top its energy is below zero, so it would form until it had pushed the Fermi level back.", "The size correction reaches 1.6 eV, so the energy at a charge of +3 is less sure. Each charge's spin was chosen at a k-point that splits degenerate levels, and in PBEsol unless another came close there, so a higher one may be the true one. Only its likeliest places were calculated, so a lower one may have been missed. Only the nearest neighbours are listed, so longer bonds may be left out. In such a compound of Bi, HSE06's gap may be too wide as well as too narrow, and the levels' depths err with it. The edges' error also passes into the formation energies of charged states, and of those with a shallow or localised carrier.", "The remaining notes are on the crystal's structure and ground state.", "Without spin–orbit coupling, a wide gap in r²SCAN of an oxide of Bi is typically within about 10% of the measured edge of absorption."]}, "run_times": {"this_property": ["Our DFT code, r²SCAN single point, 2 runs (18 atoms): 10 s (36 k-points) and 22 s (160 k-points) on 4 vCPUs (AMD EPYC).", "Our DFT code, HSE06 single point with band energies (18 atoms, 36 k-points, bands at 3 k-points): 70 s on 16 vCPUs (AMD EPYC).", "Our DFT code, r²SCAN single point with band energies (18 atoms, 72 k-points, bands at 4 k-points): 17 s on 4 vCPUs (AMD EPYC).", "Our DFT code, r²SCAN DFPT Γ-point phonons, permittivity and Born charges with their ground state (18 atoms, 75 k-points, further k-points of its own for the field's response): 56 s on 16 vCPUs (AMD EPYC).", "pydefect, finite-size charge corrections, 17 runs: 2 to 3 s each on 4 vCPUs (AMD EPYC), summing to 36 s.", "Our DFT code, r²SCAN single point, 4 runs (1 k-point): from 27 s (73 atoms, charged cell) to 58 s (72 atoms) on 4 vCPUs (Intel Xeon), summing to 2.9 min.", "Its runs, timed or not, include those on the perfect crystal, and any on an element, but not those behind its hull of competing phases."]}}